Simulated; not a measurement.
{"formula": "ZrO2", "space_group": "P4_2/nmc", "property": "an insulator's onset of absorption, refractive index and limiting solar efficiency", "method": {"name": "an absorption spectrum, starting from the crystal as relaxed in r²SCAN", "program": "dft", "settings": {"gap": "G0W0", "wavelength": 589, "thickness": 500}, "run_in": "r²SCAN", "by_quantity": ["optical gap: r²SCAN with independent particles and G₀W₀'s gap, where absorption reaches 1 per μm; by direct transitions alone, 0.09 eV above the indirect gap", "band gap: G₀W₀ from r²SCAN", "birefringence: r²SCAN with independent particles and G₀W₀'s gap, at 589 nm; in size", "birefringence: r²SCAN with independent particles and G₀W₀'s gap, at long wavelengths; in size", "electronic permittivity: r²SCAN with independent particles and G₀W₀'s gap; a mean over directions", "refractive index: r²SCAN with independent particles and G₀W₀'s gap, at 589 nm; a mean over directions", "refractive index: r²SCAN with independent particles and G₀W₀'s gap, at long wavelengths; a mean over directions"], "in_general": "Direct transitions are summed as independent particles, usually on r²SCAN's bands, and all are moved by one shift, to the chosen method's least direct gap. Excitons, local fields, phonons and spin–orbit coupling are left out. Abbe numbers are typically a quarter too high, and absorption near the edge is often only half the measured. The DFT code gives the shifted dielectric function and the gap's transitions, from few k-points, since it interpolates by k·p theory. Our own scripts work out the absorption, indices, Kane energy and a film's limiting efficiency under NREL's ASTM G173 spectrum.", "caveats": ["A shift to G₀W₀'s gap, with no excitons to draw the absorption back down, tends to make the index and its dispersion too low, most where the gap is wide."]}, "notes": ["A shift to G₀W₀'s gap, with no excitons to draw the absorption back down, tends to make the index and its dispersion too low, most where the gap is wide. Our tests of the index and the Abbe number were with HSE06's gap."], "values": {"photon_energy_at_which_absorption_reaches_1_per_μm_in_eV": "6.15 (by direct transitions alone, 0.09 eV above the indirect gap)", "height_of_the_onset_of_absorption_above_the_band_gap_in_eV": 0.09, "Kane_energy_of_the_transition_across_the_least_direct_gap_in_eV": 4.64, "spread_of_the_onset_of_absorption_between_polarisations_in_eV": 0.37, "absorption_coefficient_at_589_nm_in_per_μm": 0, "limiting_solar_efficiency_of_a_film_500_nm_thick_in_%": 0, "refractive_index_at_589_nm": 2.17, "refractive_index_at_589_nm_if_that_lies_below_the_direct_gap": 2.17, "long-wave_refractive_index_by_independent_particles": 2.13, "electronic_permittivity_by_independent_particles": 4.54, "birefringence_at_589_nm": 0.106, "birefringence_at_589_nm_if_that_lies_below_the_direct_gap": 0.106, "long-wave_birefringence_by_independent_particles": 0.098, "Abbe_number": 44.4, "band_gap_by_G₀W₀_to_which_the_spectrum_is_moved_in_eV": 6.06}, "structure": {"origin_choice": 2, "cell": {"a": 3.601, "c": 5.228}, "sites": [["Zr", "2a", 0.75, 0.25, 0.75], ["O", "4d", 0.25, 0.25, 0.0532]], "relaxed_in": "r²SCAN", "starting_structure": "a calculated one from the Materials Project"}, "notes_on_the_results": {"notes": ["Optical spectrum by independent particles, in the DFT code with r²SCAN, without excitons, local fields, phonons or spin–orbit coupling. Every transition is moved up by 1.44 eV, which makes the least direct gap the same as in G₀W₀ from r²SCAN, 6.15 eV. The band gap in G₀W₀ from r²SCAN is 6.06 eV, and without phonons nothing is absorbed between the two.", "The transition across r²SCAN's least direct gap, at Γ, is allowed: its Kane energy 2|p|²/m is 4.64 eV, as a mean over polarisations (7.0 across c and 0.00 along c). That is summed over the 2 transitions within about 0.03 eV of the lowest.", "Averaged over polarisations, absorption reaches 1 per μm (10⁴ cm⁻¹) at 6.15 eV, which is 0.09 eV above the band gap of 6.06 eV, and 10 per μm at 6.34 eV. At 589 nm (2.10 eV) there is none.", "Some polarisation reaches 1 per μm at 6.15 eV, and at 6.52 eV all of them do, a spread of 0.37 eV. By axis, it is first reached at 6.15 eV across c and 6.52 eV along c.", "Up to 13 eV, the mean ε₂ has peaks of 7.2 at 7.9 eV and 10 at 9.6 eV.", "With the ions held, the mean permittivity is 4.54 in the static limit, for a long-wave index of 2.13 and a birefringence of 0.098. At 589 nm the mean refractive index is 2.17 (2.20 across c and 2.10 along c), with a birefringence of 0.106. The mean index rises by 0.0263 from 656 to 486 nm, for an Abbe number of 44.4.", "So wide a gap takes little sunlight: a film 500 nm thick would have a limiting efficiency of 0.0%."]}, "run_times": {"this_calculation": ["G₀W₀@r²SCAN quasiparticle energies with their ground state, 6 runs (6 atoms): from 5 s (8 k-points, 178 bands, 100 eV screening cutoff) to 4.8 min (8 k-points, 1,256 bands, 400 eV screening cutoff) on 4 vCPUs, summing to 8.3 min.", "r²SCAN single point with band energies (6 atoms, 150 k-points, bands at 8 k-points): 2 s on 4 vCPUs (AMD EPYC).", "r²SCAN single point with independent-particle optics, 2 runs (6 atoms, 256 k-points): 5 s (1 k-point for the optics, 22 empty bands) and 33 s (27 empty bands) on 4 vCPUs (AMD EPYC).", "Together these used 36 vCPU-minutes."]}}